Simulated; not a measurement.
{"formula": "Y3ZnN", "space_group": "Pm-3m", "property": "orbital make-up of the electronic states", "method": {"name": "r²SCAN, with Löwdin's projections of the states", "program": "our DFT code", "known_error": "In our tests on 61 crystals, our DFT code and VASP agreed within 0.05 eV on a centre and 1 point on a share nine times in ten, but another choice of orbitals often changes a share by 10 to 60% of itself, and typically moves a centre by 0.1 eV, or by 0.3 for an early metal's d and 0.7 for a metal's p."}, "notes": ["Our DFT code projects the states on free atoms' orbitals, made orthogonal by Löwdin's method, and our own script averages over energy, so counts and shares are approximate.", "A shell's centre is the mean energy of the middle 80% of its filled states, over all its element's atoms, and its marks are the means around their 10% and 90% points. Its count includes its share of the bonds, so a formally empty shell has one too.", "What a shell has below the lowest energy that is counted, as in the 2s bands of N, O and F, is left out, so its count can be short.", "In our tests against measurement (in arXiv:1505.05245 and arXiv:2007.11150), r²SCAN put the d states of Zn and Cd 1.6 to 3.2 eV too high.", "Energies are from the Fermi level, and states are counted down to −12 eV, or −17 for Zn 3d. A shell may have gaps between its marks, so its centre is a mean and needn't be a level. Weight in a distant band can pull a mark far out, and the centre too.", "Densities of states are of both spins, and are converged to about 5%, except beside narrow peaks and in dips. Those at the Fermi level are averaged over about 0.1 eV, so beside a steep edge they take in its tail.", "The rest of the states lies in shells that aren't named, such as most elements' outer s, or in no orbital, as between the atoms. Most metals' empty p shells aren't projected on, so their neighbours' counts and shares take in part of that weight.", "The d shell of Y is wide enough to take in part of the neighbours' states, so its weight in the filled states and at the Fermi level can be too high."], "caution": "The crystal's structure or ground state is in some doubt; see the notes after the results.", "values": {"filled_shells": {"Y 4d": {"electrons_per_atom": 2.0, "centre_eV": -1.58, "lower_mark_eV": -4.4, "upper_mark_eV": -0.2}, "Zn 3d": {"electrons_per_atom": 9.9, "centre_eV": -6.32, "lower_mark_eV": -6.4, "upper_mark_eV": -6.3}, "N 2p": {"electrons_per_atom": 4.2, "centre_eV": -3.71, "lower_mark_eV": -4.8, "upper_mark_eV": -2.7}}, "states_at_the_fermi_level_per_eV_per_atom": 0.47, "mean_states_per_eV_per_atom_in_ranges_from_the_fermi_level": {"−1.5 to 0 eV": 0.71, "−0.3 to 0 eV": 1.33, "0 to 0.3 eV": 0.32, "0 to 1.5 eV": 0.41}, "shares_at_the_fermi_level_percent": {"Y 4d": 71, "the rest": 28}, "states_at_the_fermi_level_per_eV_per_atom_of_its_element": {"Y 4d": 0.55, "Zn 3d": 0.009, "N 2p": 0.011}}, "structure": {"cell": {"a": 4.764}, "sites": [["Y", "3c", 0, 0.5, 0.5], ["Zn", "1a", 0, 0, 0], ["N", "1b", 0.5, 0.5, 0.5]], "relaxed_in": "r²SCAN", "starting_structure": "a calculated one from the Alexandria database"}, "ground_state": {"method": "r²SCAN", "program": "our DFT code", "energy_above_hull_meV_per_atom": 54, "magnetic_order": "none"}, "notes_on_the_results": {"notes": ["Within 1.5 eV of the Fermi level the density of states, per eV and atom and averaged over about 0.1 eV, is highest (1.71) at −0.20 eV. It stays above half of that from −0.38 to −0.08 eV. Within 1.5 eV of the Fermi level it is lowest (0.30) at +0.15 eV.", "The remaining notes are on the crystal's structure and ground state.", "The crystal lies 54 meV per atom above another structure of this formula, one from Alexandria in space group Pnma."]}, "run_times": {"this_property": ["Our DFT code, r²SCAN single point with density of states (5 atoms, 8×8×8 k-mesh, 14×14×14 k-mesh for the density of states): 14 s on 4 vCPUs (AMD EPYC)."]}}